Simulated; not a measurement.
{"formula": "Cs3Sr2Br7", "space_group": "I4/mmm", "property": "effective masses", "method": {"name": "r²SCAN+rVV10 without spin–orbit coupling or phonons, as the bare bands' conductivity masses, averaged over each edge's carriers at 300 K", "program": "The DFT code and BoltzTraP2 26.3.1", "known_error": "We have no test on bands as narrow as its holes', whose masses depend strongly on the functional, and whose real carriers often hop as small polarons, while in our tests the electrons' masses of 12 semiconductors were 8% off HSE06's."}, "notes": ["A carrier's mass is the harmonic mean over directions.", "The distance to the next band is the least at one k-point, among the states within 0.1 eV of the edge.", "Coordinates of k are in the reciprocal axes of the conventional cell.", "The remaining notes are on the crystal's structure and ground state.", "The gap of a halide in r²SCAN+rVV10 is typically 25 to 35% too narrow, by our tests."], "structure": {"cell": {"a": 5.885, "c": 29.588}, "sites": [["Cs", "2a", 0, 0, 0], ["Cs", "4e", 0, 0, 0.1802], ["Sr", "4e", 0, 0, 0.3989], ["Br", "2b", 0, 0, 0.5], ["Br", "4e", 0, 0, 0.2989], ["Br", "8g", 0, 0.5, 0.0953]], "relaxed_in": "r²SCAN+rVV10", "starting_structure": "a calculated one from the Alexandria database"}, "values": {"electron_mass_mₑ": 0.39, "electron_masses_by_direction_mₑ": {"in the ab plane": 0.38, "along c": 0.42}, "electron_density_of_states_mass_mₑ": 0.39, "effective_density_of_conduction_states_at_300_K_per_cm3": 6e+18, "conduction_bottom_at": "Γ", "distance_to_the_next_conduction_band_eV": 0.46, "hole_mass_mₑ": 4.8, "hole_masses_by_direction_mₑ": {"in the ab plane": 4.8, "along c": 4.8}, "hole_density_of_states_mass_mₑ": 6.0, "effective_density_of_valence_states_at_300_K_per_cm3": 3.7e+20, "valence_top_at": "zone-boundary point k = (0.5, 0.5, 0)", "distance_to_the_next_valence_band_eV": 0.0}, "ground_state": {"method": "r²SCAN+rVV10", "program": "dft", "energy_above_hull_meV_per_atom": 41, "magnetic_order": "none"}, "run_times": {"this_property": ["r²SCAN+rVV10 single point with band energies (12 atoms, 25 k-points, bands at 18 k-points): 18 s on 4 vCPUs (Intel Xeon).", "r²SCAN+rVV10 single point with band energies, 5 runs (12 atoms, 25 k-points): from 6 s (bands at 93 k-points) to 32 s (bands at 320 k-points) on 16 vCPUs, summing to 1.7 min.", "BoltzTraP2, band interpolation and Boltzmann transport (12 atoms, 11 bands, 303 irreducible k-points): 8 s on 4 vCPUs (AMD EPYC).", "Together these used 29 vCPU-minutes."]}}